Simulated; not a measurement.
{"formula": "LiBeAs", "space_group": "P4/nmm", "property": "Seebeck coefficient against doping and temperature", "of": {"carriers": "electrons"}, "method": {"name": "Boltzmann equation at a constant relaxation time, on HSE06's bands with spin–orbit coupling, as our own script fitted them to its levels and r²SCAN's", "program": "The DFT code and BoltzTraP2 26.3.1", "known_error": "In our only tests with gaps over 1 eV in r²SCAN, on three oxides and TiCoSb, whose gaps reach 2.2 eV, it fell short of all 14 measured coefficients, typically by a third."}, "notes": ["BoltzTraP2 interpolated the bands from 289 k-points that symmetry leaves distinct, and misses further points near the edges by about 1 meV.", "Each mass is that of one parabolic band with as many electrons and the same conductivity or Seebeck coefficient.", "The values without an axis are for grains of all orientations side by side.", "While one sign of carrier conducts, the coefficient depends on how the relaxation time changes with energy, and not on its length. The second set of values has scattering in proportion to the density of states, which in doped crystals missed measurements by more, nearly always falling short, and sometimes had the wrong sign.", "Doping only moves the Fermi level in the static crystal's bands, which is crude at 10²¹ per cm³. Phonon drag and polarons are left out, and whether the crystal can be so doped or so heated isn't calculated.", "The remaining notes are on the crystal's structure and ground state.", "The gap in r²SCAN is typically 20 to 30% too narrow, by our tests."], "caution": "The crystal's structure or ground state is in some doubt; see the notes after the results.", "structure": {"origin_choice": 2, "cell": {"a": 3.738, "c": 6.193}, "sites": [["Li", "2c", 0.25, 0.25, 0.3494], ["Be", "2a", 0.75, 0.25, 0], ["As", "2c", 0.25, 0.25, 0.7776]], "relaxed_in": "r²SCAN", "starting_structure": "a measured one from the Crystallography Open Database"}, "values": {"net_doping_per_cm3": [1e+18, 1e+19, 1e+20, 1e+21], "seebeck_coefficient_microvolt_per_K": {"300 K": [-400, -209, -66, -68], "600 K": [-498, -303, -143, -111], "900 K": [-591, -396, -229, -144]}, "seebeck_coefficient_with_scattering_by_density_of_states_microvolt_per_K": {"300 K": [-351, -167, -39, 14], "600 K": [-439, -245, -74, 21], "900 K": [-494, -298, -114, -2]}, "seebeck_coefficient_by_axis_microvolt_per_K": {"a": {"300 K": [-400, -209, -66, -65], "600 K": [-497, -302, -141, -108], "900 K": [-588, -393, -225, -141]}, "c": {"300 K": [-406, -216, -71, -98], "600 K": [-516, -322, -170, -150], "900 K": [-644, -450, -287, -184]}}, "conductivity_over_relaxation_time_1e18_per_ohm_m_s": {"300 K": [0.089, 0.88, 8.2, 57], "600 K": [0.084, 0.83, 7.8, 56], "900 K": [0.075, 0.75, 7.0, 54]}, "conductivity_over_relaxation_time_by_axis_1e18_per_ohm_m_s": {"a": {"300 K": [0.13, 1.3, 12, 79], "600 K": [0.12, 1.2, 11, 77], "900 K": [0.11, 1.1, 9.9, 74]}, "c": {"300 K": [0.011, 0.11, 1.2, 13], "600 K": [0.011, 0.11, 1.2, 14], "900 K": [0.012, 0.12, 1.2, 14]}}, "undoped_seebeck_coefficient_microvolt_per_K": {"900 K": 0}, "undoped_seebeck_coefficient_with_scattering_by_density_of_states_microvolt_per_K": {"900 K": -458}, "undoped_seebeck_coefficient_by_axis_microvolt_per_K": {"a": {"900 K": -51}, "c": {"900 K": 475}}, "undoped_conductivity_over_relaxation_time_1e18_per_ohm_m_s": {"900 K": 0.0008}, "undoped_conductivity_over_relaxation_time_by_axis_1e18_per_ohm_m_s": {"a": {"900 K": 0.0011}, "c": {"900 K": 0.00023}}, "undoped_carriers_of_each_sign_per_cm3": {"900 K": 5500000000000000.0}, "fermi_level_above_the_conduction_band_bottom_eV": {"300 K": [-0.05, 0.01, 0.15, 0.41], "600 K": [-0.17, -0.04, 0.13, 0.38], "900 K": [-0.31, -0.13, 0.08, 0.35]}, "conductivity_mass_in_electron_masses": {"300 K": [0.32, 0.32, 0.34, 0.5], "600 K": [0.34, 0.34, 0.36, 0.51], "900 K": [0.37, 0.38, 0.4, 0.52]}, "seebeck_mass_in_electron_masses": {"300 K": [0.48, 0.48, 0.49, 2.3], "600 K": [0.52, 0.52, 0.61, 2.0], "900 K": [0.71, 0.73, 0.88, 1.9]}, "highest_power_factor_over_relaxation_time_1e10_W_per_m_K2_s": {"300 K": 26, "600 K": 69, "900 K": 110}, "doping_at_that_power_factor_per_cm3": {"300 K": 1e+21, "600 K": 1e+21, "900 K": 1e+21}, "seebeck_coefficient_at_that_power_factor_microvolt_per_K": {"300 K": -68, "600 K": -111, "900 K": -144}, "with_a_coefficient_of_at_least_100_microvolt_per_K": {"highest_power_factor_over_relaxation_time_1e10_W_per_m_K2_s": {"300 K": 4.4}, "doping_at_that_power_factor_per_cm3": {"300 K": 3e+19}, "seebeck_coefficient_at_that_power_factor_microvolt_per_K": {"300 K": -134}}, "gap_of_these_bands_eV": 1.49}, "ground_state": {"method": "r²SCAN", "program": "dft", "energy_above_hull_meV_per_atom": 0, "magnetic_order": "none"}, "notes_on_the_results": {"notes": ["The bands are r²SCAN's, corrected by a fit to HSE06's own levels at 64 k-points. Near the edges the fit misses a point that is left out of it by about 1 meV, on average.", "The bands have a gap of 1.49 eV, against a gap of 1.33 eV in r²SCAN with spin–orbit coupling.", "Within 0.3 eV of their bottom, the conduction bands have minima at Z (one valley). Valleys with a barrier of under 15 meV between them count as one.", "The undoped values hang on the gap, and the coefficient above all on the assumption that electrons and holes have the same relaxation time. At 900 K they hold only for a perfect crystal, since a real one's defects can outnumber so few carriers. At 300 and 600 K the gap is too wide for the sums to give them.", "The highest power factor is sought among the dopings of 10¹⁷ to 10²¹ per cm³ that give the coefficient the carriers' own sign, and leave the Fermi level within 0.5 eV of the gap. At 300, 600 and 900 K it is still rising at one of those limits. At 300 K its coefficient is under 100 μV/K in size, so the carriers' own conduction of heat would leave a poor thermoelectric.", "The remaining notes are on the crystal's structure and ground state.", "Learned potentials relaxed some other structures of this formula and put them higher, and DFT didn't calculate them, so one may still be lower."]}, "run_times": {"this_property": ["r²SCAN+SOC single point with band energies, 3 runs (6 atoms, 100 k-points): from 6 s (bands at 4 k-points) to 10 s (bands at 50 k-points) on 4 vCPUs (AMD EPYC), summing to 23 s.", "r²SCAN+SOC single point with band energies, 3 runs (6 atoms, 100 k-points): from 7 s (bands at 118 k-points) to 10 s (bands at 68 k-points) on 16 vCPUs (AMD EPYC), summing to 25 s.", "Gaussian-process model of a hybrid's correction to the bands, 3 runs: 1 s each on 4 vCPUs (Intel Xeon), summing to 3 s.", "HSE06+SOC single point with band energies, 2 runs (6 atoms, 72 k-points, light settings): 27 s (bands at 28 k-points) and 28 s (bands at 20 k-points) on 16 vCPUs (AMD EPYC).", "BoltzTraP2, band interpolation and Boltzmann transport (6 atoms, 7 bands, 289 irreducible k-points): 14 s on 4 vCPUs (Intel Xeon).", "BoltzTraP2, band interpolation and search for valleys (6 atoms, 7 bands, 289 irreducible k-points): 12 s on 4 vCPUs (Intel Xeon).", "Together these used 25 vCPU-minutes."]}}